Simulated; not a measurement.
{"formula": "YZr4N6", "space_group": "Cmcm", "property": "plasma frequency and Fermi velocity", "method": {"name": "r²SCAN", "program": "The DFT code and BoltzTraP2 26.3.1", "known_error": "In our tests on 28 metals, its plasma frequencies missed the measured ones by 13% in the median and were mostly too high, most of all in the magnets Fe and FeSn, at 1.7 and 2.6 times the measured."}, "notes": ["BoltzTraP2 interpolated the bands from 164 irreducible k-points. The sums over the Fermi surface are at 300 K, without spin–orbit coupling. The plasma frequency is Drude's, unscreened. All electrons are taken to have one mean free path λ, which isn't calculated. Correlations that make electrons heavier are left out."], "structure": {"cell": {"a": 3.203, "b": 10.714, "c": 16.362}, "sites": [["Y", "4c", 0, 0.1492, 0.25], ["Zr", "8f", 0, 0.1066, 0.6382], ["Zr", "8f", 0, 0.3694, 0.5483], ["N", "4a", 0, 0, 0], ["N", "4c", 0, 0.8064, 0.25], ["N", "8f", 0, 0.2714, 0.082], ["N", "8f", 0, 0.4652, 0.6596]], "relaxed_in": "r²SCAN", "starting_structure": "a calculated one from the Alexandria database"}, "values": {"plasma_frequency_eV": 2.84, "rms_fermi_velocity_1e5_m_per_s": 5.97, "resistivity_times_mean_free_path_1e-16_ohm_m2": 39.9, "lowest_plasma_frequency_eV": 1.49, "highest_plasma_frequency_eV": 4.34, "resistivity_times_mean_free_path_along_best_axis_1e-16_ohm_m2": 18.3, "resistivity_times_mean_free_path_along_worst_axis_1e-16_ohm_m2": 102}, "ground_state": {"method": "r²SCAN", "program": "dft", "energy_above_hull_meV_per_atom": 0, "magnetic_order": "none"}, "notes_on_the_results": {"notes": ["The plasma frequency is 4.34 eV along a, 1.75 along b and 1.49 along c, with a root mean square of 2.84. On their own k-mesh, these sums have 0.11 states per eV and atom at the Fermi level.", "The resistivity times λ is 18.3 × 10⁻¹⁶ Ω m² along a, 92.4 along c and 102 along b, with a harmonic mean of 39.9."]}, "run_times": {"this_property": ["r²SCAN single point with band energies, 3 runs (22 atoms, 160 k-points): from 21 s (bands at 72 k-points) to 37 s (bands at 320 k-points) on 16 vCPUs (AMD EPYC), summing to 90 s.", "BoltzTraP2, band interpolation and Boltzmann transport, 2 runs (22 atoms, 4 bands): 2 s (72 irreducible k-points) and 3 s (164 irreducible k-points) on 4 vCPUs (Intel Xeon).", "Together these used 24 vCPU-minutes."]}}